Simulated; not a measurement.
{"series": "recombinative desorption, as the cover of the other sites changes (reaction: CH₃* + H* → CH₄(g); crystal: Si; face: (001)-2×1; at facing atoms of two dimer rows (Si–CH₃ and Ge–H))", "what_changes": "the cover of the other sites", "about": "These values are gathered from the members' own records, and the series may have further members that aren't given here. A pair of members is compared in the methods that have both. The methods disagree on it if two put it in opposite orders, each by more than any stated margin, and it's otherwise too close to tell if one is within that margin. Signs are counted likewise. A percentage is null where the mean size is within the margin. Agreement between methods doesn't show that they're right.", "quantities": [{"quantity": "the barrier from the lowest earlier minimum on the surface to the saddle, in eV", "methods_and_checks": [{"for": ["H"], "about": "Plane-wave PAW DFT on slabs in VASP 6.6.1, with no zero-point terms. A learned potential proposed the structures, r²SCAN+rVV10 converged them, and any other method is a single point on those. This sort of step missed our check against measurements. Against 6 measured barriers to the desorption of H₂ from Si, Ge and diamond, and of HCl and HBr from Ge, with zero-point terms added and the lowest of our mechanisms for each, r²SCAN+rVV10 was off by 0.33 eV on average (15% of their mean size), and too high in 4. On the same structures the error was 0.34 eV (15%) in HSE06-D3(BJ), 0.43 eV (19%) in rev-vdW-DF2, 0.49 eV (21%) in RPBE. Of 8 differences over 0.3 eV between those cases, r²SCAN+rVV10 had the right sign in 8, and was off by 0.63 eV (39%) on average. Most of the references rest on desorption peaks with an assumed prefactor, and are uncertain by about 15%. The largest misses, on diamond, are each for one mechanism. These checks, and any counts of repeated searches, are from calculations in our DFT code, another code. On our DFT code's structures for 81 cases, VASP's barriers and energies differed from that code's by a mean 0.016 eV in r²SCAN+rVV10 (1.4% of their mean size), by 0.009 eV or less in HSE06-D3(BJ) and RPBE (under 1%), and by 0.031 eV in rev-vdW-DF2 (3%). In the 38 quickest of 64 cases that were repeated whole, r²SCAN+rVV10's values differed by a median 0.013 eV (1%). But three of those searches ended with another path or site, and had values up to fourfold, or 1.5 eV, apart. RPBE has no dispersion term, so can put a state that dispersion binds, as it does a large adsorbed molecule, far too high. The methods' agreement is therefore also counted without it. A value “on a cluster” is a hybrid's on the slab, corrected to the named method on a cluster that is cut from it, and so isn't independent of that hybrid's."}, {"for": ["none"], "about": "Plane-wave PAW DFT on slabs in VASP 6.6.1, with no zero-point terms. A learned potential proposed the structures, r²SCAN+rVV10 converged them, and any other method is a single point on those. This sort of step missed our check against measurements. Against 6 measured barriers to the desorption of H₂ from Si, Ge and diamond, and of HCl and HBr from Ge, with zero-point terms added and the lowest of our mechanisms for each, r²SCAN+rVV10 was off by 0.33 eV on average (15% of their mean size), and too high in 4. On the same structures the error was 0.34 eV (15%) in HSE06-D3(BJ), 0.43 eV (19%) in rev-vdW-DF2, 0.49 eV (21%) in RPBE. Of 8 differences over 0.3 eV between those cases, r²SCAN+rVV10 had the right sign in 8, and was off by 0.63 eV (39%) on average. Most of the references rest on desorption peaks with an assumed prefactor, and are uncertain by about 15%. The largest misses, on diamond, are each for one mechanism. These checks, and any counts of repeated searches, are from calculations in our DFT code, another code. On our DFT code's structures for 81 cases, VASP's barriers and energies differed from that code's by a mean 0.016 eV in r²SCAN+rVV10 (1.4% of their mean size), by 0.009 eV or less in HSE06-D3(BJ) and RPBE (under 1%), and by 0.031 eV in rev-vdW-DF2 (3%). In the 38 quickest of 64 cases that were repeated whole, r²SCAN+rVV10's values differed by a median 0.013 eV (1%). But three of those searches ended with another path or site, and had values up to fourfold, or 1.5 eV, apart. RPBE has no dispersion term, so can put a state that dispersion binds, as it does a large adsorbed molecule, far too high. The methods' agreement is therefore also counted without it."}], "members": [{"member": "H", "r²SCAN+rVV10": 2.67, "HSE06-D3(BJ)": 2.8, "rev-vdW-DF2": 2.44, "RPBE": 2.62, "ωB97M-V on a cluster": 3.38}, {"member": "none", "note": "Its own record lists a doubt. In one of its states a bare dimer is flat, and the methods disagree on what that costs.", "r²SCAN+rVV10": 2.58, "HSE06-D3(BJ)": 2.72, "rev-vdW-DF2": 2.33, "RPBE": 2.51}], "agreement": {"margin": 0.03, "all methods but RPBE and ωB97M-V on a cluster": {"on_each_member's_sign": {"agree": 2, "disagree": 0}, "on_each_pair's_order": {"agree": 1, "disagree": 0}}, "all methods": {"on_each_member's_sign": {"agree": 2, "disagree": 0}, "on_each_pair's_order": {"agree": 1, "disagree": 0}}, "HSE06-D3(BJ) against r²SCAN+rVV10": {"on_each_member's_sign": {"agree": 2, "disagree": 0}, "on_each_pair's_order": {"agree": 1, "disagree": 0}, "mean_difference": 0.135, "mean_absolute_difference_as_percent_of_the_mean_size": 5.1, "mean_absolute_difference_in_changes_between_members_as_percent_of_their_mean_size": 11.1}, "rev-vdW-DF2 against r²SCAN+rVV10": {"on_each_member's_sign": {"agree": 2, "disagree": 0}, "on_each_pair's_order": {"agree": 1, "disagree": 0}, "mean_difference": -0.24, "mean_absolute_difference_as_percent_of_the_mean_size": 9.1, "mean_absolute_difference_in_changes_between_members_as_percent_of_their_mean_size": 22.2}, "RPBE against r²SCAN+rVV10": {"on_each_member's_sign": {"agree": 2, "disagree": 0}, "on_each_pair's_order": {"agree": 1, "disagree": 0}, "mean_difference": -0.06, "mean_absolute_difference_as_percent_of_the_mean_size": 2.3, "mean_absolute_difference_in_changes_between_members_as_percent_of_their_mean_size": 22.2}}}, {"quantity": "the largest rise on the whole way from the reactants to the products, any desorption included, in eV", "methods_and_checks": [{"for": ["H"], "about": "Plane-wave PAW DFT on slabs in VASP 6.6.1, with no zero-point terms. A learned potential proposed the structures, r²SCAN+rVV10 converged them, and any other method is a single point on those. This sort of step missed our check against measurements. Against 6 measured barriers to the desorption of H₂ from Si, Ge and diamond, and of HCl and HBr from Ge, with zero-point terms added and the lowest of our mechanisms for each, r²SCAN+rVV10 was off by 0.33 eV on average (15% of their mean size), and too high in 4. On the same structures the error was 0.34 eV (15%) in HSE06-D3(BJ), 0.43 eV (19%) in rev-vdW-DF2, 0.49 eV (21%) in RPBE. Of 8 differences over 0.3 eV between those cases, r²SCAN+rVV10 had the right sign in 8, and was off by 0.63 eV (39%) on average. Most of the references rest on desorption peaks with an assumed prefactor, and are uncertain by about 15%. The largest misses, on diamond, are each for one mechanism. These checks, and any counts of repeated searches, are from calculations in our DFT code, another code. On our DFT code's structures for 81 cases, VASP's barriers and energies differed from that code's by a mean 0.016 eV in r²SCAN+rVV10 (1.4% of their mean size), by 0.009 eV or less in HSE06-D3(BJ) and RPBE (under 1%), and by 0.031 eV in rev-vdW-DF2 (3%). In the 38 quickest of 64 cases that were repeated whole, r²SCAN+rVV10's values differed by a median 0.013 eV (1%). But three of those searches ended with another path or site, and had values up to fourfold, or 1.5 eV, apart. RPBE has no dispersion term, so can put a state that dispersion binds, as it does a large adsorbed molecule, far too high. The methods' agreement is therefore also counted without it. A value “on a cluster” is a hybrid's on the slab, corrected to the named method on a cluster that is cut from it, and so isn't independent of that hybrid's."}, {"for": ["none"], "about": "Plane-wave PAW DFT on slabs in VASP 6.6.1, with no zero-point terms. A learned potential proposed the structures, r²SCAN+rVV10 converged them, and any other method is a single point on those. This sort of step missed our check against measurements. Against 6 measured barriers to the desorption of H₂ from Si, Ge and diamond, and of HCl and HBr from Ge, with zero-point terms added and the lowest of our mechanisms for each, r²SCAN+rVV10 was off by 0.33 eV on average (15% of their mean size), and too high in 4. On the same structures the error was 0.34 eV (15%) in HSE06-D3(BJ), 0.43 eV (19%) in rev-vdW-DF2, 0.49 eV (21%) in RPBE. Of 8 differences over 0.3 eV between those cases, r²SCAN+rVV10 had the right sign in 8, and was off by 0.63 eV (39%) on average. Most of the references rest on desorption peaks with an assumed prefactor, and are uncertain by about 15%. The largest misses, on diamond, are each for one mechanism. These checks, and any counts of repeated searches, are from calculations in our DFT code, another code. On our DFT code's structures for 81 cases, VASP's barriers and energies differed from that code's by a mean 0.016 eV in r²SCAN+rVV10 (1.4% of their mean size), by 0.009 eV or less in HSE06-D3(BJ) and RPBE (under 1%), and by 0.031 eV in rev-vdW-DF2 (3%). In the 38 quickest of 64 cases that were repeated whole, r²SCAN+rVV10's values differed by a median 0.013 eV (1%). But three of those searches ended with another path or site, and had values up to fourfold, or 1.5 eV, apart. RPBE has no dispersion term, so can put a state that dispersion binds, as it does a large adsorbed molecule, far too high. The methods' agreement is therefore also counted without it."}], "members": [{"member": "H", "r²SCAN+rVV10": 2.67, "HSE06-D3(BJ)": 2.8, "rev-vdW-DF2": 2.44, "RPBE": 2.62, "ωB97M-V on a cluster": 3.38}, {"member": "none", "note": "Its own record lists a doubt. In one of its states a bare dimer is flat, and the methods disagree on what that costs.", "r²SCAN+rVV10": 2.58, "HSE06-D3(BJ)": 2.72, "rev-vdW-DF2": 2.33, "RPBE": 2.51}], "agreement": {"margin": 0.03, "all methods but RPBE and ωB97M-V on a cluster": {"on_each_member's_sign": {"agree": 2, "disagree": 0}, "on_each_pair's_order": {"agree": 1, "disagree": 0}}, "all methods": {"on_each_member's_sign": {"agree": 2, "disagree": 0}, "on_each_pair's_order": {"agree": 1, "disagree": 0}}, "HSE06-D3(BJ) against r²SCAN+rVV10": {"on_each_member's_sign": {"agree": 2, "disagree": 0}, "on_each_pair's_order": {"agree": 1, "disagree": 0}, "mean_difference": 0.135, "mean_absolute_difference_as_percent_of_the_mean_size": 5.1, "mean_absolute_difference_in_changes_between_members_as_percent_of_their_mean_size": 11.1}, "rev-vdW-DF2 against r²SCAN+rVV10": {"on_each_member's_sign": {"agree": 2, "disagree": 0}, "on_each_pair's_order": {"agree": 1, "disagree": 0}, "mean_difference": -0.24, "mean_absolute_difference_as_percent_of_the_mean_size": 9.1, "mean_absolute_difference_in_changes_between_members_as_percent_of_their_mean_size": 22.2}, "RPBE against r²SCAN+rVV10": {"on_each_member's_sign": {"agree": 2, "disagree": 0}, "on_each_pair's_order": {"agree": 1, "disagree": 0}, "mean_difference": -0.06, "mean_absolute_difference_as_percent_of_the_mean_size": 2.3, "mean_absolute_difference_in_changes_between_members_as_percent_of_their_mean_size": 22.2}}}, {"quantity": "the reaction energy, in eV", "methods_and_checks": [{"for": ["H"], "about": "Plane-wave PAW DFT on slabs in VASP 6.6.1, with no zero-point terms. A learned potential proposed the structures, r²SCAN+rVV10 converged them, and any other method is a single point on those. This sort of step missed our check against measurements. Against 6 measured barriers to the desorption of H₂ from Si, Ge and diamond, and of HCl and HBr from Ge, with zero-point terms added and the lowest of our mechanisms for each, r²SCAN+rVV10 was off by 0.33 eV on average (15% of their mean size), and too high in 4. On the same structures the error was 0.34 eV (15%) in HSE06-D3(BJ), 0.43 eV (19%) in rev-vdW-DF2, 0.49 eV (21%) in RPBE. Of 8 differences over 0.3 eV between those cases, r²SCAN+rVV10 had the right sign in 8, and was off by 0.63 eV (39%) on average. Most of the references rest on desorption peaks with an assumed prefactor, and are uncertain by about 15%. The largest misses, on diamond, are each for one mechanism. These checks, and any counts of repeated searches, are from calculations in our DFT code, another code. On our DFT code's structures for 81 cases, VASP's barriers and energies differed from that code's by a mean 0.016 eV in r²SCAN+rVV10 (1.4% of their mean size), by 0.009 eV or less in HSE06-D3(BJ) and RPBE (under 1%), and by 0.031 eV in rev-vdW-DF2 (3%). In the 38 quickest of 64 cases that were repeated whole, r²SCAN+rVV10's values differed by a median 0.013 eV (1%). But three of those searches ended with another path or site, and had values up to fourfold, or 1.5 eV, apart. RPBE has no dispersion term, so can put a state that dispersion binds, as it does a large adsorbed molecule, far too high. The methods' agreement is therefore also counted without it. A value “on a cluster” is a hybrid's on the slab, corrected to the named method on a cluster that is cut from it, and so isn't independent of that hybrid's."}, {"for": ["none"], "about": "Plane-wave PAW DFT on slabs in VASP 6.6.1, with no zero-point terms. A learned potential proposed the structures, r²SCAN+rVV10 converged them, and any other method is a single point on those. This sort of step missed our check against measurements. Against 6 measured barriers to the desorption of H₂ from Si, Ge and diamond, and of HCl and HBr from Ge, with zero-point terms added and the lowest of our mechanisms for each, r²SCAN+rVV10 was off by 0.33 eV on average (15% of their mean size), and too high in 4. On the same structures the error was 0.34 eV (15%) in HSE06-D3(BJ), 0.43 eV (19%) in rev-vdW-DF2, 0.49 eV (21%) in RPBE. Of 8 differences over 0.3 eV between those cases, r²SCAN+rVV10 had the right sign in 8, and was off by 0.63 eV (39%) on average. Most of the references rest on desorption peaks with an assumed prefactor, and are uncertain by about 15%. The largest misses, on diamond, are each for one mechanism. These checks, and any counts of repeated searches, are from calculations in our DFT code, another code. On our DFT code's structures for 81 cases, VASP's barriers and energies differed from that code's by a mean 0.016 eV in r²SCAN+rVV10 (1.4% of their mean size), by 0.009 eV or less in HSE06-D3(BJ) and RPBE (under 1%), and by 0.031 eV in rev-vdW-DF2 (3%). In the 38 quickest of 64 cases that were repeated whole, r²SCAN+rVV10's values differed by a median 0.013 eV (1%). But three of those searches ended with another path or site, and had values up to fourfold, or 1.5 eV, apart. RPBE has no dispersion term, so can put a state that dispersion binds, as it does a large adsorbed molecule, far too high. The methods' agreement is therefore also counted without it."}], "members": [{"member": "H", "r²SCAN+rVV10": 1.84, "HSE06-D3(BJ)": 1.87, "rev-vdW-DF2": 1.82, "RPBE": 1.43}, {"member": "none", "note": "Its own record lists a doubt. In one of its states a bare dimer is flat, and the methods disagree on what that costs.", "r²SCAN+rVV10": 1.27, "HSE06-D3(BJ)": 1.19, "rev-vdW-DF2": 0.78, "RPBE": 0.4}], "agreement": {"margin": 0.03, "all methods but RPBE": {"on_each_member's_sign": {"agree": 2, "disagree": 0}, "on_each_pair's_order": {"agree": 1, "disagree": 0}}, "all methods": {"on_each_member's_sign": {"agree": 2, "disagree": 0}, "on_each_pair's_order": {"agree": 1, "disagree": 0}}, "HSE06-D3(BJ) against r²SCAN+rVV10": {"on_each_member's_sign": {"agree": 2, "disagree": 0}, "on_each_pair's_order": {"agree": 1, "disagree": 0}, "mean_difference": -0.025, "mean_absolute_difference_as_percent_of_the_mean_size": 3.5, "mean_absolute_difference_in_changes_between_members_as_percent_of_their_mean_size": 19.3}, "rev-vdW-DF2 against r²SCAN+rVV10": {"on_each_member's_sign": {"agree": 2, "disagree": 0}, "on_each_pair's_order": {"agree": 1, "disagree": 0}, "mean_difference": -0.255, "mean_absolute_difference_as_percent_of_the_mean_size": 16.4, "mean_absolute_difference_in_changes_between_members_as_percent_of_their_mean_size": 82.5}, "RPBE against r²SCAN+rVV10": {"on_each_member's_sign": {"agree": 2, "disagree": 0}, "on_each_pair's_order": {"agree": 1, "disagree": 0}, "mean_difference": -0.64, "mean_absolute_difference_as_percent_of_the_mean_size": 41.2, "mean_absolute_difference_in_changes_between_members_as_percent_of_their_mean_size": 80.7}}}]}